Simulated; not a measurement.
{"formula": "PdGa5", "space_group": "I4/mcm", "property": "optical response and colour of a metal", "method": {"name": "r²SCAN", "program": "dft", "known_error": "In our tests on 21 metals, its reflectance near 633 nm missed the measured one by 4 percentage points in the median, but by 19 to 28 in copper, TiN and AuAl₂, and in an earlier test by 38 in VN."}, "notes": ["The spectrum is that of independent particles, without local fields or spin–orbit coupling. The free electrons' damping isn't calculated, but taken as 0.1 eV. The transitions between bands are smeared by 0.1 eV, and their lifetimes, which would smooth peaks and dips, are left out.", "A reflectance is a flat surface's at normal incidence, and the colour is that of its mirror reflection in daylight. They and ε are means over polarisations. The film is free-standing and has that mean ε, and the sunlight is AM1.5G. The sphere is far smaller than the wavelength, and a value for a range is a mean over photon energy.", "The lowest plasmon is taken as the first energy at which ε₁ rises through zero with an ε₂ under 2, or under 5 if that zero is sharp. The strongest peak of energy loss can lie far higher. Over 8 eV ε₁ often grazes zero, so the plasmon can be many eV wide, and another zero could have counted. Its energy hasn't been tested against measurement."], "values": {"unscreened_plasma_energy_of_free_electrons_eV": 5.16, "least_unscreened_plasma_energy_over_polarisations_eV": 3.86, "polarisation_of_plasmon_and_onset": "along c", "lowest_plasmon_eV": 14.91, "interband_onset_eV": null, "reflectance_percent": {"450 nm": 73, "550 nm": 73, "633 nm": 71, "650 nm": 71}, "permittivity_at_633_nm": {"ε1": -12, "ε2": 45}, "interband_ε2": {"0.5 eV": 60, "0.75 eV": 60, "1 eV": 61, "1.25 eV": 56, "1.5 eV": 56, "2 eV": 43, "3 eV": 18, "5 eV": 5.5}, "plasmonic_quality_−ε1/ε2_at_633_nm": 0.28, "colour_CIELAB": {"L*": 88, "a*": -1, "b*": 0, "C*": 1}, "sunlight_absorbed_by_an_opaque_piece_percent": 29, "daylight_through_a_10_nm_film_percent": 9, "width_of_hyperbolic_range_eV": 0.0, "absorption_of_a_small_sphere_in_water_um2_per_um3": {"400 to 700 nm": 7.2, "700 to 1350 nm": 2.3}, "mean_interband_ε2_from_800_to_2500_nm": 59}, "structure": {"cell": {"a": 6.434, "c": 9.916}, "sites": [["Pd", "4a", 0, 0, 0.25], ["Ga", "4c", 0, 0, 0], ["Ga", "16l", 0.1453, 0.6453, 0.1395]], "relaxed_in": "r²SCAN", "starting_structure": "a measured one from the Crystallography Open Database"}, "ground_state": {"method": "r²SCAN", "program": "dft", "energy_above_hull_meV_per_atom": 12, "magnetic_order": "none"}, "notes_on_the_results": {"notes": ["The free electrons' plasma energy is 5.16 eV (3.9 across c and 7.1 along c). The plasmon is given for light polarised along c, where the crystal conducts best. With the transitions between bands, the lowest plasmon lies at 14.91 eV, where that polarisation's ε₁ rises through zero and ε₂, with the free electrons' part, is 0.31.", "For light polarised along c, the ε₂ of the transitions between bands is already over 1 at 0.3 eV, the lowest energy that is looked at, so no onset is given. A clear window, in which it stays under 1 just above the plasmon, is looked for only where the plasmon lies under 5 eV.", "At 633 nm, by axis, ε is −3.6 + 48i across c and −30 + 38i along c. Depending on the polarisation, it reflects 68% across c and 78% along c, a contrast of 10 points.", "The absorption of a small sphere of it in water has no strong, clear peak between 0.5 and 5 eV, but rises to 74 μm² per μm³ by 5 eV. The sphere's plasmon needs ε₁ near −3.5 and a small ε₂.", "From 0.50 eV to 1.87 eV, ε₁ is negative for one polarisation and positive for another. But to count as hyperbolic it has to be larger in size than ε₂ in both, and no such range is 0.05 eV wide. Within that stretch it comes nearest at 0.79 eV, where ε is 27 + 53i across c and −55 + 88i along c."]}, "run_times": {"this_property": ["r²SCAN single point with independent-particle optics (12 atoms, 7×7×7 k-mesh, 71 empty bands): 23 min on 4 vCPUs (AMD EPYC)."]}}